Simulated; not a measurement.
{"formula": "C3H3KO3", "space_group": "P2_1/c", "property": "one free layer's structure and bands, and the energy to peel it off the crystal", "method": {"name": "r²SCAN+rVV10, with HSE06 for the gap that is marked so", "program": "dft", "known_error": "In our tests its exfoliation energies lay within the wide scatter of measurements for three crystals and 35% under the one measurement for a fourth, the gaps of 11 monolayers were on average a fifth narrower than tunnelling spectra give on a substrate (which itself narrows them), and the ionisation energies of three dichalcogenides were within 0.15 eV of the usual values on a substrate, so that with the narrow gaps their affinities came out 0.4 to 0.6 eV too large, while wide-gap BN's ionisation energy was 1.5 eV too small. Those tests were all without HSE06."}, "notes": ["X lies along the layer's a, and Y along its b.", "Here k is in the reciprocal vectors of the layer's cell.", "The layer's values leave out spin–orbit coupling.", "The shortest contact between the crystal's layers is H–O.", "The layer was relaxed with about 14 Å of vacuum between its images, keeping its symmetry, and wasn't tested for distortions or unstable vibrations. Its cell is converged to about 0.3% by its stress, with any steps made between relaxations in fixed cells.", "The space group and the ground state are the bulk crystal's, as are the sizes of the errors in the later notes, though their warnings about the method hold for the layer too.", "The remaining notes are on the crystal's structure and ground state.", "The gap in r²SCAN+rVV10 is typically 20 to 30% too narrow, by our tests."], "caution": "Some of these results are doubtful; see the notes after them.", "structure": {"free_layer": {"layer_group_in_its_standard_setting": "p2_111", "cell": {"a": 3.905, "b": 5.819, "gamma": 90.0}, "columns": ["element", "x", "y", "height_Å"], "atoms": [["K", 0.2081, 0.0106, -1.217], ["K", 0.7919, 0.5107, 1.217], ["H", 0.4308, 0.5731, -5.359], ["H", 0.8185, 0.658, -4.54], ["H", 0.4373, 0.7938, -4.109], ["H", 0.5627, 0.2938, 4.109], ["H", 0.1815, 0.158, 4.54], ["H", 0.5692, 0.0731, 5.359], ["C", 0.5442, 0.6285, -4.419], ["C", 0.4856, 0.4518, -3.356], ["C", 0.6601, 0.4942, -1.98], ["C", 0.3399, 0.9942, 1.98], ["C", 0.5144, 0.9518, 3.356], ["C", 0.4558, 0.1285, 4.419], ["O", 0.3041, 0.2845, -3.518], ["O", 0.7315, 0.6991, -1.709], ["O", 0.7065, 0.3218, -1.255], ["O", 0.2935, 0.8218, 1.255], ["O", 0.2686, 0.1991, 1.709], ["O", 0.6959, 0.7845, 3.518]], "relaxed_in": "r²SCAN+rVV10"}, "bulk_crystal": {"cell": {"a": 3.891, "b": 5.828, "c": 21.342, "beta": 95.84}, "sites": [["K", "4e", 0.1712, 0.1291, 0.1934], ["H", "4e", 0.2241, 0.709, 0.0012], ["H", "4e", 0.3224, 0.5789, 0.5617], ["H", "4e", 0.342, 0.2292, 0.9678], ["C", "4e", 0.3772, 0.5738, 0.093], ["C", "4e", 0.391, 0.7463, 0.5435], ["C", "4e", 0.4012, 0.114, 0.343], ["O", "4e", 0.2009, 0.0984, 0.5855], ["O", "4e", 0.3165, 0.1825, 0.8302], ["O", "4e", 0.3326, 0.5594, 0.8095]], "relaxed_in": "r²SCAN+rVV10", "starting_structure": "a measured one from the Crystallography Open Database"}}, "values": {"exfoliation_energy_meV_per_Å2": 13.9, "exfoliation_energy_meV_per_atom": 16, "layer_band_gap_eV": 2.99, "layer_gap_is_direct": null, "layer_least_direct_gap_eV": 3.09, "layer_least_direct_gap_at": "a point 0.9 of the way from Γ to Y", "layer_band_gap_hse06_eV": 4.35, "layer_ionisation_energy_eV": 5.55, "layer_electron_affinity_eV": 2.56, "layer_magnetic_order": "none", "layer_thickness_between_outermost_nuclei_Å": 10.72, "layer_strain_when_freed_percent": {"least": -0.2, "greatest": 0.4}, "layer_spacing_in_the_crystal_Å": 10.62, "shortest_contact_between_layers_Å": 2.44}, "ground_state": {"method": "r²SCAN+rVV10", "program": "dft", "energy_above_hull_meV_per_atom": 174, "magnetic_order": "none"}, "notes_on_the_results": {"notes": ["The layer's gap comes out indirect, with its valence top at a point near k = (0.5, 0.39) and its conduction bottom at Y, but by under 0.1 eV, too little for the method to settle.", "In HSE06, by the DFT code, at the same positions and without spin–orbit coupling, the layer's gap is 4.35 eV, indirect by 0.10 eV. The crystal's gap in HSE06 is 4.18 eV."]}, "run_times": {"this_property": ["r²SCAN+rVV10 single point, 6 runs (40 atoms, 48 k-points): 10 to 21 s each on 16 vCPUs (AMD EPYC), summing to 87 s.", "r²SCAN+rVV10 single point, 2 runs (20 atoms, 24 k-points, cell with vacuum): 27 to 28 s each on 4 vCPUs (AMD EPYC).", "r²SCAN+rVV10 relaxation in a fixed cell, 5 runs: from 15 s (20 atoms, 24 k-points, cell with vacuum, 6 steps) to 25 s (20 atoms, 24 k-points, cell with vacuum, 11 steps) on 16 vCPUs (AMD EPYC), summing to 1.7 min.", "r²SCAN+rVV10 single point with band energies, 3 runs (20 atoms, 24 k-points, cell with vacuum): from 11 s (bands at 16 k-points) to 19 s (bands at 51 k-points) on 16 vCPUs (AMD EPYC), summing to 47 s.", "HSE06 single point with band energies, 2 runs (24 k-points): 29 s (20 atoms, bands at 2 k-points, cell with vacuum) and 35 s (40 atoms, bands at 3 k-points) on 32 vCPUs (AMD EPYC).", "Together these used 1.7 vCPU-hours."]}}